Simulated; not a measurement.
{"material": "Hf0.5Zr0.5O2 with Sn on 6.25% of the cation sites, as a (111) film at -2% biaxial strain", "wanted": "its permittivity, stiffness and piezoelectric constants", "series": ["Hf0.5Zr0.5O2 with 2 X on cation sites, in a cell of 32 formula units, as a (111) film at -2% strain: the element X changes", "Hf0.5Zr0.5O2 with 2 Sn on cation sites, in a cell of 32 formula units, as a (111) film: the strain changes", "Fluorite oxides with 2 Sn on cation sites, in a cell of 32 formula units, as a (111) film at -2% strain: the host changes"], "method": "Plane-wave PAW DFT in our DFT code, at 0 K, in a neutral periodic cell of 32 formula units, Hf15Zr15Sn2O64, with a smooth cutoff centred at 570 eV (510 in HSE06). Structures were searched with the learned potential PET-MAD, and relaxed on the forces of r²SCAN+rVV10. The cations are in one fixed quasi-random arrangement. The search for the tetragonal phase leans against forms in which Hf and Zr lose their eighth bond, so such a form can lie lower. The film is a bulk cell with no surfaces, whose plane is held at this strain from the same composition's stress-free polar phase (positive is tensile). It can stretch and shear out of that plane. The other phases are clamped to that plane, each in the lowest of the orientations that fit it best. One that wasn't found may last in an orientation that fits less well. Values in r²SCAN, PBEsol and LDA are each relaxed again in that functional, on its own lattice. Gaps are between the last filled and the first empty level on four k-points that include Γ, after a search for lower electronic states, and HSE06's are on the r²SCAN+rVV10 structures. Optical permittivities and Born charges are by perturbation theory, on k-points that our DFT code refines. The ions' harmonic response, the stiffness and the Berry phases are by finite differences on the k-point (¼, ¼, ¼).", "definitions": "Permittivities are relative and at fixed strain, stiffnesses are at fixed field, and piezoelectric constants are the proper ones. All are those of one domain, with no part from moving walls, hopping defects or a change of phase. Axes 1, 2 and 3 are x, y and z, which lie along or near each cell's a, b and c. In the polar phase a is the long axis, and c points along the polarisation as counted from the fluorite structure. The tetragonal phase has a cell like the fluorite's, and its fourfold axis is that of its largest shift, which is usually a. d33f is along the normal of the film, with the plane across it clamped. A mean is a third of the trace. Stiffnesses are the slopes of the stress in the strained state, and C13 is that of σ3. The effective polar frequency is that at which one vibration with all the Born charges' strength would give the ions' part of the permittivity. The shifts are means along axis 3, for a field or a strain along it, and linearity is tested only there. Coordinations are Hoppe's effective ones.", "known_errors": ["Mean errors of r²SCAN+rVV10 against measurements at room temperature, with marks that were set beforehand: monoclinic and polar fluorites' static permittivity, 17% on 4 values (mark 25%); bulk yttria-stabilised zirconia's static permittivity, 21% on 4 values (mark 20%) and 44% on 1 change with doping, which misses; doped tetragonal and cubic films' static permittivity, 41% on 6 values (mark 25%), which misses; yttria-stabilised zirconia's optical permittivity, 9% on 1 value (mark 10%).", "For HfO2 and its alloys alone, the sizes were off by these amounts: static permittivity −31 to +145% (8 values).", "For ZrO2 and its alloys alone, the sizes were off by these amounts: static permittivity −11 to +27% (6 values); optical permittivity +9% (1 value).", "Laboratories differ by up to about half on these permittivities. Stiffnesses, piezoelectric constants, strained films and uncompensated vacancies weren't checked against measurements.", "Against denser k-meshes, in one or two doped cells, the semilocal permittivities, stiffnesses and e33 moved by 0.2% at most, and the shears' e by under 2%, but the one k-point splits tetragonal HfO2's two equal principal values by up to 6%.", "In 16 polar cells VASP, along our DFT code's patterns of shifts, differed on average by 2.9% in the ions' part of ε33, 3.7% in e33 and 0.6% in C33.", "In 3 doped hafnias, the standard deviation between two or three quasi-random arrangements was 0 to 2% in the monoclinic phase's mean static permittivity, 1 to 5% in the polar one's, 18 to 39% in the tetragonal one's and 7 to 43% in e33.", "In 5 doped zirconias, the standard deviation between two or three quasi-random arrangements was 0 to 1% in the monoclinic phase's mean static permittivity, 1 to 10% in the polar one's, 2 to 7% in the tetragonal one's and 3 to 32% in e33."], "doubts": ["Some of these results are doubtful; see the notes after them."], "phases": {"polar orthorhombic (Pca2₁)": {"mean_static_permittivity": {"r²SCAN+rVV10": 21.4, "r²SCAN": 22.1, "PBEsol": 22.6, "LDA": 21.4}, "static_permittivity_normal_to_the_film": {"r²SCAN+rVV10": 22.6, "r²SCAN": 23.3, "PBEsol": 23.9, "LDA": 22.5}, "static_permittivity_11_22_33": {"r²SCAN+rVV10": [18.8, 22.4, 23.0], "r²SCAN": [19.2, 23.3, 23.7], "PBEsol": [19.9, 24.2, 23.8], "LDA": [18.9, 22.8, 22.4]}, "mean_optical_permittivity": {"r²SCAN+rVV10": 4.89, "r²SCAN": 4.87, "PBEsol": 5.33, "LDA": 5.33}, "e33_C_per_m2": {"r²SCAN+rVV10": -2.03, "r²SCAN": -1.86, "PBEsol": -1.94, "LDA": -2.17}, "e31_C_per_m2": {"r²SCAN+rVV10": -1.44, "r²SCAN": -1.7, "PBEsol": -1.39, "LDA": -1.14}, "e32_C_per_m2": {"r²SCAN+rVV10": -1.76, "r²SCAN": -1.77, "PBEsol": -1.69, "LDA": -1.66}, "e15_C_per_m2": {"r²SCAN+rVV10": -0.18, "r²SCAN": -0.24, "PBEsol": -0.18, "LDA": -0.12}, "e24_C_per_m2": {"r²SCAN+rVV10": 0.66, "r²SCAN": 0.66, "PBEsol": 0.7, "LDA": 0.71}, "d33f_pm_per_V": {"r²SCAN+rVV10": -3.14, "r²SCAN": -3.48, "PBEsol": -3.12, "LDA": -2.75}, "C11_C22_C33_GPa": {"r²SCAN+rVV10": [430, 414, 388], "r²SCAN": [407, 414, 396], "PBEsol": [412, 397, 374], "LDA": [448, 416, 381]}, "C23_C13_C12_GPa": {"r²SCAN+rVV10": [138, 131, 179], "r²SCAN": [137, 121, 166], "PBEsol": [135, 130, 173], "LDA": [143, 146, 195]}, "C44_C55_C66_GPa": {"r²SCAN+rVV10": [97, 102, 142], "r²SCAN": [94, 95, 137], "PBEsol": [89, 94, 134], "LDA": [94, 104, 144]}, "gap_eV": {"r²SCAN+rVV10": 4.42, "r²SCAN": 4.38, "PBEsol": 3.74, "LDA": 3.81, "HSE06": 5.53}, "lattice_constants_A": {"r²SCAN+rVV10": [5.206, 5.0, 5.029], "r²SCAN": [5.223, 5.011, 5.046], "PBEsol": [5.2, 4.996, 5.025], "LDA": [5.155, 4.959, 4.982]}, "what_explains_them_in_r²SCAN+rVV10": {"angles_deg": [88.5, 88.6, 88.7], "volume_per_cation_site_A3": 32.7, "density_g_per_cm3": 8.423, "by_element": {"Sn": {"coordination": 6.7, "bond_A": 2.109, "bader_charge_e": 2.62, "mean_born_charge_e": 4.6, "shift_against_O_pm_per_MV_per_cm": 0.67, "shift_against_O_pm_per_percent_of_strain": -1.32}, "Hf": {"coordination": 6.8, "bond_A": 2.118, "bader_charge_e": 2.73, "mean_born_charge_e": 5.23, "shift_against_O_pm_per_MV_per_cm": 0.71, "shift_against_O_pm_per_percent_of_strain": -1.31}, "Zr": {"coordination": 6.8, "bond_A": 2.131, "bader_charge_e": 2.69, "mean_born_charge_e": 5.33, "shift_against_O_pm_per_MV_per_cm": 0.75, "shift_against_O_pm_per_percent_of_strain": -1.37}, "O": {"coordination": 3.4, "bond_A": 2.122, "bader_charge_e": -1.35, "mean_born_charge_e": -2.62}}, "mean_stress_in_the_plane_GPa": -8.6, "anions'_mean_polar_shift_A": 0.298, "effective_polar_frequency_per_cm": 324, "ions'_part_of_the_permittivity_33": {"linear": 18.2, "between fields of ±1 MV/cm": 18.2}, "with_the_ions_clamped": {"e33_C_per_m2": 0.63, "C33_GPa": 458}, "ions'_part_of_e33_C_per_m2": {"linear": -2.66, "between strains of ±0.5%": -2.66}}}, "tetragonal (P4₂/nmc)": {"orientation": "It has its fourfold axis at about 55° to the film's normal.", "mean_static_permittivity": {"r²SCAN+rVV10": 31.5, "r²SCAN": 42.6, "PBEsol": 37.9, "LDA": 35.7}, "static_permittivity_normal_to_the_film": {"r²SCAN+rVV10": 34.3, "r²SCAN": 52.2, "PBEsol": 45.5, "LDA": 41.4}, "static_permittivity's_principal_values": {"r²SCAN+rVV10": [16.5, 34.4, 43.7], "r²SCAN": [16.5, 39.4, 71.9], "PBEsol": [17.2, 36.4, 60.2], "LDA": [17.5, 31.1, 58.5]}, "mean_optical_permittivity": {"r²SCAN+rVV10": 4.77, "r²SCAN": 4.72, "PBEsol": 5.17, "LDA": 5.22}, "gap_eV": {"r²SCAN+rVV10": 4.48, "r²SCAN": 4.5, "PBEsol": 3.81, "LDA": 3.77, "HSE06": 5.58}, "lattice_constants_A": {"r²SCAN+rVV10": [5.272, 5.102, 5.105], "r²SCAN": [5.307, 5.119, 5.123], "PBEsol": [5.274, 5.105, 5.109], "LDA": [5.197, 5.06, 5.063]}, "share_of_Hf_and_Zr_with_eight_bonds_of_those_that_vacancies_allow": {"r²SCAN+rVV10": 0.23, "r²SCAN": 0.17, "PBEsol": 0.17, "LDA": 0.1}, "what_explains_them_in_r²SCAN+rVV10": {"angles_deg": [86.6, 87.1, 86.9], "volume_per_cation_site_A3": 34.18, "density_g_per_cm3": 8.058, "by_element": {"Sn": {"coordination": 5.7, "bond_A": 2.081, "bader_charge_e": 2.58, "mean_born_charge_e": 4.46, "shift_against_O_pm_per_MV_per_cm": 1.49}, "Hf": {"coordination": 6.3, "bond_A": 2.12, "bader_charge_e": 2.73, "mean_born_charge_e": 5.12, "shift_against_O_pm_per_MV_per_cm": 1.46}, "Zr": {"coordination": 6.3, "bond_A": 2.132, "bader_charge_e": 2.69, "mean_born_charge_e": 5.23, "shift_against_O_pm_per_MV_per_cm": 1.4}, "O": {"coordination": 3.2, "bond_A": 2.125, "bader_charge_e": -1.35, "mean_born_charge_e": -2.57}}, "mean_stress_in_the_plane_GPa": 1.2, "anions'_mean_tetragonal_shift_along_a_b_c_A": [0.34, 0.01, 0.02], "effective_polar_frequency_per_cm": 244, "ions'_part_of_the_permittivity_33": {"linear": 32.0, "between fields of ±1 MV/cm": 33.1}}}, "monoclinic (P2₁/c)": {"orientation": "It has its long axis (when stress-free) at about 55° to the film's normal, its twofold axis at about 55° to the film's normal and the normal within its acute angle.", "mean_static_permittivity": {"r²SCAN+rVV10": 21.0, "r²SCAN": 21.0, "PBEsol": 21.6, "LDA": 21.1}, "static_permittivity_normal_to_the_film": {"r²SCAN+rVV10": 20.0, "r²SCAN": 20.1, "PBEsol": 20.8, "LDA": 20.3}, "static_permittivity's_principal_values": {"r²SCAN+rVV10": [15.3, 20.6, 27.0], "r²SCAN": [15.3, 20.8, 26.9], "PBEsol": [16.0, 21.2, 27.5], "LDA": [15.8, 20.5, 26.9]}, "mean_optical_permittivity": {"r²SCAN+rVV10": 4.69, "r²SCAN": 4.66, "PBEsol": 5.1, "LDA": 5.11}, "gap_eV": {"r²SCAN+rVV10": 4.64, "r²SCAN": 4.63, "PBEsol": 3.97, "LDA": 3.98, "HSE06": 5.76}, "lattice_constants_A": {"r²SCAN+rVV10": [5.038, 5.155, 5.354], "r²SCAN": [5.052, 5.169, 5.376], "PBEsol": [5.036, 5.153, 5.353], "LDA": [4.994, 5.113, 5.297]}, "what_explains_them_in_r²SCAN+rVV10": {"angles_deg": [83.5, 86.9, 88.8], "volume_per_cation_site_A3": 34.48, "density_g_per_cm3": 7.986, "by_element": {"Sn": {"coordination": 5.8, "bond_A": 2.062, "bader_charge_e": 2.61, "mean_born_charge_e": 4.45, "shift_against_O_pm_per_MV_per_cm": 0.45}, "Hf": {"coordination": 6.4, "bond_A": 2.11, "bader_charge_e": 2.73, "mean_born_charge_e": 5.19, "shift_against_O_pm_per_MV_per_cm": 0.44}, "Zr": {"coordination": 6.3, "bond_A": 2.12, "bader_charge_e": 2.69, "mean_born_charge_e": 5.28, "shift_against_O_pm_per_MV_per_cm": 0.45}, "O": {"coordination": 3.2, "bond_A": 2.116, "bader_charge_e": -1.35, "mean_born_charge_e": -2.59}}, "mean_stress_in_the_plane_GPa": -3.6, "effective_polar_frequency_per_cm": 318, "ions'_part_of_the_permittivity_33": {"linear": 11.3, "between fields of ±1 MV/cm": 11.3}}}}, "changes": {"from": "Hf0.5Zr0.5O2 with Sn on 6.25% of the cation sites, as a (111) film at 0% biaxial strain", "the polar phase's static permittivity normal to the film": {"r²SCAN+rVV10": 0.2, "r²SCAN": 0.2, "PBEsol": 0.2, "LDA": 0.2, "methods_agree_on_the_sign": "too close to tell"}, "the polar phase's e33, in C/m²": {"r²SCAN+rVV10": -0.21, "r²SCAN": -0.02, "PBEsol": -0.23, "LDA": -0.38, "methods_agree_on_the_sign": "yes"}, "the polar phase's d33 with its plane clamped, in pm/V": {"r²SCAN+rVV10": -0.6, "r²SCAN": -0.39, "PBEsol": -0.73, "LDA": -0.82, "methods_agree_on_the_sign": "yes"}, "the tetragonal phase's static permittivity normal to the film, with its fourfold axis at about 55° to the film's normal": {"r²SCAN+rVV10": -44.3, "r²SCAN": -9.3, "PBEsol": -34.4, "LDA": -18.7, "methods_agree_on_the_sign": "yes"}, "the monoclinic phase's static permittivity normal to the film, with its long axis (when stress-free) at about 55° to the film's normal, its twofold axis at about 55° to the film's normal and the normal within its acute angle": {"r²SCAN+rVV10": -1.1, "r²SCAN": -1.3, "PBEsol": -1.0, "LDA": -0.5, "methods_agree_on_the_sign": "yes", "note": "In at least one method the other case's monoclinic cell is far from its pure phase."}}, "r²SCAN+rVV10_structure_of_the_polar_phase": {"cell_A": [[10.41, 0.126, 0.131], [0.11, 9.998, 0.131], [0.11, 0.126, 10.057]], "fractional_positions": {"Sn": "0.9833 0.9939 0.9958; 0.7665 0.4903 0.7451", "Hf": "0.9842 0.9919 0.5005; 0.0174 0.7596 0.2520; 0.9851 0.4926 0.4988; 0.0166 0.2595 0.7511; 0.7327 0.7597 0.4996; 0.7335 0.2599 0.5008; 0.5157 0.7567 0.7497; 0.5164 0.7582 0.2511; 0.4851 0.4916 0.9994; 0.4840 0.4932 0.4998; 0.5164 0.2596 0.7520; 0.2655 0.9884 0.2490; 0.2337 0.7597 0.0019; 0.2334 0.7604 0.5004; 0.2339 0.2581 0.9992", "Zr": "0.0147 0.7580 0.7512; 0.9853 0.4919 0.0006; 0.0167 0.2564 0.2519; 0.7637 0.9900 0.7487; 0.7665 0.9891 0.2496; 0.7339 0.7575 0.0002; 0.7657 0.4899 0.2512; 0.7346 0.2606 0.0008; 0.4853 0.9917 0.9993; 0.4846 0.9925 0.4999; 0.5161 0.2584 0.2521; 0.2650 0.9898 0.7506; 0.2655 0.4905 0.7500; 0.2654 0.4903 0.2488; 0.2335 0.2595 0.5007", "O": "0.8688 0.8555 0.8754; 0.8809 0.8519 0.6232; 0.8699 0.8521 0.3756; 0.8853 0.8528 0.1237; 0.9333 0.5857 0.8136; 0.8146 0.5874 0.5639; 0.9362 0.5865 0.3150; 0.8150 0.5865 0.0671; 0.8690 0.3544 0.8745; 0.8799 0.3530 0.6255; 0.8697 0.3531 0.3773; 0.8824 0.3523 0.1253; 0.9350 0.0876 0.8128; 0.8141 0.0868 0.5646; 0.9359 0.0846 0.3162; 0.8164 0.0861 0.0654; 0.6168 0.8906 0.8724; 0.6313 0.8944 0.6241; 0.6179 0.8941 0.3735; 0.6327 0.8936 0.1247; 0.6850 0.6590 0.8148; 0.5636 0.6618 0.5651; 0.6864 0.6629 0.3173; 0.5636 0.6599 0.0678; 0.6174 0.3945 0.8742; 0.6326 0.3972 0.6269; 0.6182 0.3948 0.3765; 0.6318 0.3961 0.1254; 0.6844 0.1611 0.8171; 0.5638 0.1637 0.5665; 0.6876 0.1623 0.3180; 0.5657 0.1603 0.0670; 0.3683 0.8519 0.8753; 0.3811 0.8511 0.6244; 0.3689 0.8530 0.3751; 0.3822 0.8512 0.1248; 0.4345 0.5860 0.8148; 0.3147 0.5878 0.5657; 0.4359 0.5864 0.3151; 0.3152 0.5868 0.0649; 0.3698 0.3527 0.8758; 0.3829 0.3532 0.6249; 0.3692 0.3549 0.3760; 0.3827 0.3520 0.1235; 0.4350 0.0862 0.8134; 0.3138 0.0863 0.5658; 0.4348 0.0852 0.3134; 0.3149 0.0865 0.0662; 0.1162 0.8962 0.8783; 0.1314 0.8954 0.6257; 0.1183 0.8956 0.3754; 0.1340 0.8945 0.1269; 0.1851 0.6633 0.8191; 0.0648 0.6611 0.5649; 0.1870 0.6633 0.3176; 0.0654 0.6604 0.0687; 0.1184 0.3941 0.8738; 0.1304 0.3962 0.6244; 0.1178 0.3952 0.3738; 0.1334 0.3919 0.1241; 0.1866 0.1635 0.8160; 0.0622 0.1619 0.5667; 0.1870 0.1607 0.3172; 0.0650 0.1599 0.0638"}}, "notes_on_the_results": {"doubts": ["In every method the tetragonal cell has distorted with the cell's own period, and only 10 to 23% of the Hf and Zr that could have eight bonds keep them. That can halve its permittivity.", "In every method the monoclinic cell lies 34 to 39% of the way from the pure phase to the tetragonal phase, so its permittivity can be far from an undistorted one's."]}, "run_times": ["one phase's search with PET-MAD, and its r²SCAN+rVV10 relaxations in our DFT code, 6 runs (96 atoms): 169 to 606 s each on 8 vCPUs (AMD EPYC).", "one phase's r²SCAN+rVV10 relaxations in our DFT code as a clamped film, with starts and steps from PET-MAD, 3 runs (96 atoms): 188 to 918 s each on 8 vCPUs (AMD EPYC, Intel Xeon).", "r²SCAN+rVV10 relaxations and responses to fields and strains, for 3 phases, in our DFT code (96 atoms): 8,642 s on 16 vCPUs (Intel Xeon).", "the phases relaxed again in r²SCAN, in our DFT code, with steps from PET-MAD (96 atoms): 471 s on 8 vCPUs (Intel Xeon).", "r²SCAN relaxations and responses to fields and strains, for 3 phases, in our DFT code (96 atoms): 2,355 s on 16 vCPUs (AMD EPYC).", "the phases relaxed again in PBEsol, in our DFT code, with steps from PET-MAD (96 atoms): 640 s on 8 vCPUs (Intel Xeon).", "PBEsol relaxations and responses to fields and strains, for 3 phases, in our DFT code (96 atoms): 2,446 s on 16 vCPUs (Intel Xeon).", "the phases relaxed again in LDA, in our DFT code, with steps from PET-MAD (96 atoms): 835 s on 8 vCPUs (Intel Xeon).", "LDA relaxations and responses to fields and strains, for 3 phases, in our DFT code (96 atoms): 1,771 s on 16 vCPUs (Intel Xeon).", "HSE06 single points in our DFT code, with a search for lower electronic states (96 atoms): 29 s on one H100."]}